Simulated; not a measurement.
{"material": "amorphous SiO₂/largely crystalline HfO₂ with an oxide layer of 75% Ge and 25% Sc", "family": "dipole layers between amorphous silica and largely crystalline hafnia", "design": {"dopant": "Ge", "codopant": "Sc", "share": 25}, "added_cations_1e14_per_cm2": {"Ge": 5.44, "Sc": 1.81}, "method": "Learned potentials made this structure. NEP89 quenched the two films, and PET-MAD relaxed them, and then, with every mass set to 25 u, melted the middle of the stack at 5000 K, held it at 3200 K for 4.5 ps, cooled it to 1400 K in 9 ps and then to 100 K, and relaxed it. r²SCAN at 500 eV (PAW, Γ point, dipole correction) then relaxed it for up to 12 steps, towards 0.12 eV/Å. Atoms tagged 0 stayed where the potentials put them, and those tagged 2 moved as one body. The undoped stacks' and crystalline oxides' values were calculated beforehand in the DFT code, with the same PAW files. A threshold shift is the vacuum step of a blank, which is the same stack with a layer of HfO₂, less this stack's.", "check_against_measurements": "This method missed its check: for six elements, differences between mean shifts were 0.32 V off, where 0.25 was allowed and predicting no change gives 0.44. That supports a large change's direction, and not its size. The other quantities are unchecked. No measured shift was compared for Ge. Measured with Sc alone, in other stacks: −0.05 V for a whole film of its oxide, with fixed charge taken out (Adachi et al., ECS Transactions 11(4), 157, 2007).", "limits": "There is no silicon channel, gate metal or fixed charge, and the layer was put at the interface by hand. The potentials have no explicit long-range electrostatics. PET-MAD's energies favour large dipoles more than r²SCAN's do, so it probably exaggerates differences between layers. The slab's free faces can set its gap. The melt's height is fixed by an assumed volume for each oxide, which the added thickness mostly repeats.", "note": "This is one small glass. Its step scatters from glass to glass by 0.6 to 1.2 V, depending on the layer, so only the mean of many is a prediction. A state's shares are as the DFT code divides it among the atoms, and another division would give other shares.", "zero_of_the_shifts": "The blank only adds HfO₂ to HfO₂, which should shift nothing, yet its vacuum step lies 0.26 ± 0.05 V from that of the stack with no layer, for an unknown cause. So the zero of these shifts is unsure by about that much, and those from the blank were mostly more negative than the measured ones. This layer's mean shift is negative from the blank and positive from the stack with no layer, so the calculation doesn't show which way it moves a threshold.", "threshold_shift_of_all_cells_V": {"mean": -0.176, "standard_error": 0.079, "cells": 125, "mean_from_the_stack_with_no_layer": 0.093}, "r2SCAN": {"vacuum_step_hafnia_less_silica_eV": -0.973, "slab_gap_eV": 3.549, "highest_filled_state_shares": {"O": 0.94, "Si": 0.0, "Hf": 0.05, "Ge": 0.0, "Sc": 0.0}, "lowest_empty_state_shares": {"O": 0.58, "Si": 0.03, "Hf": 0.08, "Ge": 0.29, "Sc": 0.02}, "threshold_shift_V": -0.971, "largest_force_left_eV_per_angstrom": 1.73, "dopants": {"Ge": {"effective_coordination_number": 3.93, "oxygen_bond_angstrom": 1.748, "share_of_its_oxygens_on_Si": 0.33, "share_of_its_oxygens_on_Hf": 0.52}, "Sc": {"effective_coordination_number": 4.21, "oxygen_bond_angstrom": 2.031, "share_of_its_oxygens_on_Si": 0.38, "share_of_its_oxygens_on_Hf": 0.75}}, "Si_O_Si_bridges": 42, "oxygens_on_one_Si": 12, "O_O_bonds": 0}, "structure_from_the_learned_potentials": {"cell_angstrom": [10.5, 10.5, 29.0], "elements": "O O O O O Si Si O Si Si Si Si O O O O O O Si O O O Si O Si Si O Si Si O O O O O O Si O O O O Si O O O O Si Si Si O O O Si Si Si O O O O O O O Si O O O Si O O Si Si O O Hf Hf O Hf Hf O Hf O O O O O Hf O O O O Hf O O Hf Hf Hf Hf Hf O Hf O O Hf Hf O O O O O O O O Hf O O Hf O Hf O O O O O Hf O O Hf O O O O O Hf O O O O Hf O Hf O O O Hf O O O O Ge O O O Sc O Ge O O Sc Ge O Ge O O Ge O O O Ge", "tags": "11100010101011010011110001001100010111001110101101010011110111000111000021212112221112111112212111112221211122222222222121111112212221112112122211111111111111111111111", "positions_angstrom": [[7.033, 0.633, 9.535], [1.26, 7.921, 9.714], [10.172, 8.705, 12.468], [3.056, 2.138, 5.298], [9.836, 2.84, 7.591], [6.588, 8.017, 8.548], [9.542, 7.221, 12.303], [6.633, 6.939, 7.344], [2.798, 8.24, 9.324], [5.746, 5.693, 6.856], [5.354, 5.155, 12.663], [9.728, 3.36, 6.037], [9.059, 10.104, 10.647], [2.115, 3.128, 17.331], [7.892, 8.933, 8.393], [2.736, 0.281, 11.248], [4.562, 0.267, 6.466], [6.863, 2.815, 7.531], [5.156, 7.536, 11.039], [1.671, 4.2, 13.322], [7.488, 2.035, 11.692], [6.381, 7.405, 9.991], [1.737, 2.535, 6.132], [1.404, 1.349, 7.208], [3.181, 6.99, 6.711], [0.59, 6.448, 9.945], [0.522, 5.616, 8.54], [4.098, 9.515, 7.332], [9.749, 10.239, 12.111], [4.045, 9.974, 13.595], [2.936, 9.624, 8.484], [5.341, 8.984, 8.221], [10.031, 4.957, 6.162], [0.429, 0.85, 12.079], [1.696, 6.51, 6.31], [1.535, 1.365, 11.002], [3.801, 8.257, 10.581], [1.283, 5.414, 16.007], [3.284, 7.019, 8.346], [5.412, 4.876, 8.217], [3.836, 0.577, 12.426], [0.723, 1.524, 9.638], [4.825, 6.015, 11.417], [1.871, 3.975, 6.9], [2.218, 2.818, 11.267], [6.883, 3.196, 5.936], [1.517, 5.72, 12.702], [2.839, 3.242, 12.716], [3.531, 8.483, 6.209], [4.224, 4.037, 12.837], [0.426, 2.668, 5.176], [10.139, 8.118, 16.546], [5.512, 3.273, 8.331], [0.095, 1.511, 8.164], [9.672, 6.733, 10.743], [8.121, 7.1, 13.03], [2.553, 6.697, 13.378], [1.491, 5.678, 11.076], [6.562, 4.777, 5.807], [5.211, 0.864, 11.631], [8.944, 0.277, 13.44], [8.38, 10.279, 9.163], [9.449, 0.382, 8.066], [4.343, 6.039, 6.131], [8.344, 2.953, 5.329], [6.324, 1.558, 10.669], [5.587, 2.769, 9.865], [5.774, 8.391, 12.259], [0.892, 5.282, 7.002], [4.426, 1.811, 6.089], [4.299, 2.592, 7.512], [5.72, 2.302, 5.241], [7.338, 1.709, 23.394], [8.687, 5.405, 18.253], [2.085, 0.566, 23.813], [0.442, 7.395, 19.8], [3.837, 1.716, 23.393], [3.944, 1.402, 19.035], [5.317, 0.121, 18.535], [2.082, 5.819, 23.821], [0.335, 2.969, 21.815], [9.085, 8.259, 23.763], [5.639, 7.034, 20.035], [1.124, 8.264, 15.895], [3.924, 3.242, 19.687], [5.59, 0.565, 23.817], [0.535, 1.894, 15.196], [6.728, 6.227, 17.65], [5.912, 9.792, 20.211], [7.648, 2.752, 19.81], [7.482, 3.846, 18.203], [0.333, 5.494, 22.006], [3.833, 6.969, 23.391], [10.49, 0.199, 19.628], [9.086, 9.627, 22.284], [3.723, 7.38, 19.798], [7.184, 8.139, 19.689], [8.824, 4.356, 20.133], [7.034, 2.842, 16.544], [9.326, 1.693, 19.655], [9.083, 5.817, 23.824], [0.334, 1.712, 23.394], [5.586, 9.63, 22.288], [5.733, 3.767, 20.242], [5.585, 5.821, 23.82], [5.44, 0.306, 16.221], [9.211, 9.211, 15.865], [2.07, 6.651, 20.593], [7.338, 0.244, 21.996], [5.584, 3.007, 23.768], [9.086, 3.004, 23.776], [2.084, 9.633, 22.285], [2.082, 8.26, 23.757], [0.334, 8.22, 21.804], [7.336, 6.966, 23.393], [0.334, 0.247, 21.998], [9.085, 4.376, 22.302], [7.344, 2.967, 21.815], [5.581, 8.262, 23.763], [3.941, 9.07, 18.555], [3.836, 8.221, 21.805], [0.029, 8.624, 18.082], [2.022, 5.085, 17.962], [1.647, 9.375, 19.934], [6.816, 4.538, 12.317], [7.413, 9.89, 16.167], [2.232, 7.232, 18.175], [7.34, 8.216, 21.807], [3.834, 5.493, 22.008], [3.622, 8.598, 15.992], [3.838, 0.247, 22.001], [5.585, 4.381, 22.299], [2.087, 3.007, 23.768], [8.312, 1.254, 15.842], [9.101, 9.461, 20.189], [9.124, 3.112, 13.663], [0.333, 6.968, 23.39], [4.02, 5.333, 18.836], [2.151, 9.187, 17.58], [9.084, 0.56, 23.814], [8.818, 6.98, 19.538], [7.337, 5.493, 22.007], [2.082, 4.38, 22.297], [3.837, 2.969, 21.811], [10.458, 6.139, 13.197], [2.736, 0.431, 16.19], [6.522, 8.696, 14.896], [5.219, 5.371, 17.439], [0.894, 0.535, 17.8], [6.831, 1.467, 18.153], [9.404, 6.671, 16.464], [2.646, 6.894, 15.349], [0.233, 5.614, 18.633], [1.544, 1.69, 16.632], [2.16, 4.031, 19.958], [5.6, 6.156, 13.944], [10.031, 5.114, 15.221], [4.099, 10.117, 15.328], [3.224, 1.802, 13.357], [6.539, 7.601, 13.603], [6.506, 2.824, 14.52], [6.979, 9.173, 17.914], [7.414, 3.094, 13.091], [8.785, 4.091, 16.256], [3.881, 5.825, 16.404], [5.258, 3.655, 17.053], [9.449, 1.581, 14.537]]}, "structure_after_r2SCAN": {"cell_angstrom": [10.5, 10.5, 29.0], "elements": "O O O O O Si Si O Si Si Si Si O O O O O O Si O O O Si O Si Si O Si Si O O O O O O Si O O O O Si O O O O Si Si Si O O O Si Si Si O O O O O O O Si O O O Si O O Si Si O O Hf Hf O Hf Hf O Hf O O O O O Hf O O O O Hf O O Hf Hf Hf Hf Hf O Hf O O Hf Hf O O O O O O O O Hf O O Hf O Hf O O O O O Hf O O Hf O O O O O Hf O O O O Hf O Hf O O O Hf O O O O Ge O O O Sc O Ge O O Sc Ge O Ge O O Ge O O O Ge", "tags": "11100010101011010011110001001100010111001110101101010011110111000111000021212112221112111112212111112221211122222222222121111112212221112112122211111111111111111111111", "positions_angstrom": [[7.047, 0.593, 9.497], [1.26, 7.9, 9.722], [10.276, 8.606, 12.425], [3.056, 2.138, 5.298], [9.836, 2.84, 7.591], [6.588, 8.017, 8.548], [9.555, 7.15, 12.313], [6.633, 6.939, 7.344], [2.793, 8.234, 9.328], [5.746, 5.693, 6.856], [5.384, 5.09, 12.628], [9.728, 3.36, 6.037], [9.107, 10.043, 10.629], [2.006, 2.799, 17.573], [7.892, 8.933, 8.393], [2.802, 0.275, 11.093], [4.562, 0.267, 6.466], [6.863, 2.815, 7.531], [5.15, 7.483, 11.03], [1.651, 4.062, 13.287], [7.56, 1.974, 11.591], [6.37, 7.384, 9.973], [1.737, 2.535, 6.132], [1.404, 1.349, 7.208], [3.181, 6.99, 6.711], [0.588, 6.424, 9.959], [0.522, 5.616, 8.54], [4.098, 9.515, 7.332], [9.842, 10.138, 12.078], [3.909, 9.836, 13.448], [2.936, 9.624, 8.484], [5.341, 8.984, 8.221], [10.031, 4.957, 6.162], [0.524, 0.746, 12.047], [1.696, 6.51, 6.31], [1.573, 1.338, 10.951], [3.798, 8.217, 10.577], [1.073, 4.947, 16.098], [3.284, 7.019, 8.346], [5.412, 4.876, 8.217], [3.849, 0.502, 12.334], [0.688, 1.553, 9.641], [4.843, 5.953, 11.387], [1.871, 3.975, 6.9], [2.267, 2.784, 11.215], [6.883, 3.196, 5.936], [1.457, 5.596, 12.706], [2.872, 3.172, 12.681], [3.531, 8.483, 6.209], [4.244, 3.98, 12.803], [0.426, 2.668, 5.176], [9.798, 7.747, 16.4], [5.512, 3.273, 8.331], [0.095, 1.511, 8.164], [9.66, 6.683, 10.737], [8.128, 7.17, 13.02], [2.473, 6.531, 13.451], [1.476, 5.628, 11.075], [6.562, 4.777, 5.807], [5.265, 0.796, 11.612], [9.01, 0.158, 13.391], [8.406, 10.254, 9.167], [9.449, 0.382, 8.066], [4.343, 6.039, 6.131], [8.344, 2.953, 5.329], [6.344, 1.512, 10.629], [5.585, 2.728, 9.851], [5.766, 8.343, 12.234], [0.892, 5.282, 7.002], [4.426, 1.811, 6.089], [4.299, 2.592, 7.512], [5.72, 2.302, 5.241], [6.921, 1.185, 23.295], [8.26, 4.958, 18.18], [1.668, 0.042, 23.714], [-0.184, 7.095, 19.737], [3.42, 1.192, 23.294], [3.674, 1.001, 18.956], [4.99, -0.304, 18.439], [1.665, 5.295, 23.722], [-0.082, 2.445, 21.716], [8.668, 7.735, 23.663], [5.068, 6.585, 19.949], [0.751, 7.897, 15.694], [3.503, 2.841, 19.539], [5.173, 0.041, 23.717], [0.329, 1.908, 15.375], [6.425, 5.903, 17.834], [5.475, 9.274, 20.11], [7.247, 2.288, 19.702], [7.033, 3.416, 18.129], [-0.084, 4.97, 21.907], [3.416, 6.445, 23.292], [10.206, -0.2, 19.605], [8.669, 9.103, 22.185], [3.246, 7.163, 19.613], [6.662, 7.568, 19.532], [8.455, 3.824, 20.028], [6.753, 2.521, 16.383], [8.872, 1.129, 19.577], [8.666, 5.293, 23.725], [-0.083, 1.188, 23.295], [5.169, 9.106, 22.189], [5.324, 3.268, 20.126], [5.168, 5.297, 23.721], [5.108, 0.054, 16.159], [8.865, 8.925, 15.884], [1.595, 6.121, 20.035], [6.92, -0.28, 21.897], [5.167, 2.484, 23.669], [8.669, 2.48, 23.677], [1.667, 9.109, 22.186], [1.665, 7.736, 23.658], [-0.083, 7.696, 21.705], [6.919, 6.442, 23.294], [-0.083, -0.277, 21.899], [8.668, 3.852, 22.202], [6.927, 2.443, 21.716], [5.164, 7.738, 23.664], [3.537, 8.793, 18.346], [3.419, 7.697, 21.706], [-0.24, 8.198, 17.951], [1.567, 4.816, 18.188], [1.326, 8.875, 19.93], [6.841, 4.444, 12.274], [7.149, 9.744, 16.274], [2.123, 6.842, 17.723], [6.923, 7.692, 21.707], [3.417, 4.97, 21.909], [3.228, 8.394, 15.764], [3.421, -0.277, 21.901], [5.168, 3.858, 22.199], [1.67, 2.483, 23.669], [8.168, 1.019, 15.782], [8.891, 8.921, 20.07], [9.078, 2.989, 13.696], [-0.084, 6.444, 23.291], [3.672, 4.862, 18.612], [1.804, 8.844, 17.281], [8.667, 0.036, 23.715], [8.348, 6.497, 19.561], [6.92, 4.969, 21.908], [1.665, 3.856, 22.198], [3.42, 2.445, 21.712], [10.384, 5.978, 13.179], [2.416, 0.192, 16.027], [6.308, 8.669, 14.853], [4.935, 5.049, 17.29], [0.678, 0.203, 17.791], [6.595, 0.964, 17.901], [9.087, 6.305, 16.299], [2.463, 6.486, 15.458], [-0.268, 5.328, 18.544], [1.385, 1.452, 16.725], [1.742, 3.598, 19.992], [5.698, 6.058, 13.891], [9.864, 4.718, 15.209], [3.833, 9.886, 15.177], [3.25, 1.716, 13.284], [6.518, 7.568, 13.59], [6.424, 2.528, 14.336], [6.606, 8.747, 17.859], [7.403, 2.976, 13.012], [8.457, 3.799, 16.251], [4.084, 5.784, 16.071], [5.014, 3.393, 16.713], [9.349, 1.425, 14.561]]}, "run_times": ["melt and quench of 2 cells with the learned potential PET-MAD, 64 runs (167 atoms): 2,068 to 11,118 s each on 4 vCPUs (AMD EPYC, Intel Xeon).", "r²SCAN relaxation, 128 runs (167 atoms): 99 to 1,210 s each on 16 vCPUs (AMD EPYC, Intel Xeon).", "HSE06 single point, 4 runs (167 atoms): 429 to 736 s each on 16 vCPUs (AMD EPYC)."]}